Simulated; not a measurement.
{"series": "abstraction by a radical, as the face changes (reaction: GeH₃(g) + H* → GeH₄(g); crystal: Si; cover of the other sites: H; at a surface Si atom)", "what_changes": "the face", "about": "These values are gathered from the members' own records, and the series may have further members that aren't given here. A pair of members is compared in the methods that have both. The methods disagree on it if two put it in opposite orders, each by more than any stated margin, and it's otherwise too close to tell if one is within that margin. Signs are counted likewise. A percentage is null where the mean size is within the margin. Agreement between methods doesn't show that they're right.", "quantities": [{"quantity": "the largest rise on the whole way from the reactants to the products, any desorption included, in eV", "methods_and_checks": ["Plane-wave PAW DFT on slabs in the DFT code, with no zero-point terms. A learned potential proposed the structures, r²SCAN+rVV10 converged them, and any other method is a single point on those. This sort of step missed our check against measurements. Against 3 measured activation energies for an H atom to take hydrogen from silicon or diamond, with zero-point terms added and the lowest of our mechanisms for each, r²SCAN+rVV10 was off by 0.15 eV on average (131% of their mean size), and too low in each. Most of that error is diamond's, as silicon has almost no barrier. RPBE has no dispersion term, so can put a state that dispersion binds, as it does a large adsorbed molecule, far too high. The methods' agreement is therefore also counted without it. A value “on a cluster” is a hybrid's on the slab, corrected to the named method on a cluster that is cut from it, and so isn't independent of that hybrid's."], "members": [{"member": "(110)", "note": "No saddle was found.", "r²SCAN+rVV10": 0.15, "CCSD(T) on a cluster": 0.21, "HSE06-D3(BJ)": 0.25, "rev-vdW-DF2": 0.16, "RPBE": 0.09, "ωB97M-V on a cluster": 0.21}, {"member": "(111)", "note": "Its own record lists a doubt.", "r²SCAN+rVV10": 0.15, "CCSD(T) on a cluster": 0.2, "HSE06-D3(BJ)": 0.25, "rev-vdW-DF2": 0.17, "RPBE": 0.16, "ωB97M-V on a cluster": 0.21}], "agreement": {"margin": 0.03, "all methods but CCSD(T) on a cluster and RPBE and ωB97M-V on a cluster": {"on_each_member's_sign": {"agree": 2, "disagree": 0}, "on_each_pair's_order": {"agree": 0, "disagree": 0, "too_close_to_tell": 1}}, "all methods": {"on_each_member's_sign": {"agree": 2, "disagree": 0}, "on_each_pair's_order": {"agree": 0, "disagree": 0, "too_close_to_tell": 1}}, "HSE06-D3(BJ) against r²SCAN+rVV10": {"on_each_member's_sign": {"agree": 2, "disagree": 0}, "on_each_pair's_order": {"agree": 0, "disagree": 0, "too_close_to_tell": 1}, "mean_difference": 0.1, "mean_absolute_difference_as_percent_of_the_mean_size": 66.7, "mean_absolute_difference_in_changes_between_members_as_percent_of_their_mean_size": null}, "rev-vdW-DF2 against r²SCAN+rVV10": {"on_each_member's_sign": {"agree": 2, "disagree": 0}, "on_each_pair's_order": {"agree": 0, "disagree": 0, "too_close_to_tell": 1}, "mean_difference": 0.015, "mean_absolute_difference_as_percent_of_the_mean_size": 10.0, "mean_absolute_difference_in_changes_between_members_as_percent_of_their_mean_size": null}, "CCSD(T) on a cluster against r²SCAN+rVV10": {"on_each_member's_sign": {"agree": 2, "disagree": 0}, "on_each_pair's_order": {"agree": 0, "disagree": 0, "too_close_to_tell": 1}, "mean_difference": 0.055, "mean_absolute_difference_as_percent_of_the_mean_size": 36.7, "mean_absolute_difference_in_changes_between_members_as_percent_of_their_mean_size": null}, "RPBE against r²SCAN+rVV10": {"on_each_member's_sign": {"agree": 2, "disagree": 0}, "on_each_pair's_order": {"agree": 0, "disagree": 0, "too_close_to_tell": 1}, "mean_difference": -0.025, "mean_absolute_difference_as_percent_of_the_mean_size": 23.3, "mean_absolute_difference_in_changes_between_members_as_percent_of_their_mean_size": null}, "ωB97M-V on a cluster against r²SCAN+rVV10": {"on_each_member's_sign": {"agree": 2, "disagree": 0}, "on_each_pair's_order": {"agree": 0, "disagree": 0, "too_close_to_tell": 1}, "mean_difference": 0.06, "mean_absolute_difference_as_percent_of_the_mean_size": 40.0, "mean_absolute_difference_in_changes_between_members_as_percent_of_their_mean_size": null}}}, {"quantity": "the adsorption energy, in eV", "methods_and_checks": ["Plane-wave PAW DFT on slabs in the DFT code, with no zero-point terms. A learned potential proposed the structures, r²SCAN+rVV10 converged them, and any other method is a single point on those. This sort of step missed our check against measurements. Against 3 measured activation energies for an H atom to take hydrogen from silicon or diamond, with zero-point terms added and the lowest of our mechanisms for each, r²SCAN+rVV10 was off by 0.15 eV on average (131% of their mean size), and too low in each. Most of that error is diamond's, as silicon has almost no barrier. RPBE has no dispersion term, so can put a state that dispersion binds, as it does a large adsorbed molecule, far too high. The methods' agreement is therefore also counted without it. A value “on a cluster” is a hybrid's on the slab, corrected to the named method on a cluster that is cut from it, and so isn't independent of that hybrid's."], "members": [{"member": "(110)", "r²SCAN+rVV10": -0.18, "CCSD(T) on a cluster": -0.21, "HSE06-D3(BJ)": -0.29, "rev-vdW-DF2": -0.21, "RPBE": 0.09, "ωB97M-V on a cluster": -0.22}, {"member": "(111)", "note": "Its own record lists a doubt.", "r²SCAN+rVV10": -0.19, "CCSD(T) on a cluster": -0.26, "HSE06-D3(BJ)": -0.32, "rev-vdW-DF2": -0.21, "RPBE": 0.16, "ωB97M-V on a cluster": -0.28}], "agreement": {"margin": 0.03, "all methods but CCSD(T) on a cluster and RPBE and ωB97M-V on a cluster": {"on_each_member's_sign": {"agree": 2, "disagree": 0}, "on_each_pair's_order": {"agree": 0, "disagree": 0, "too_close_to_tell": 1}}, "all methods": {"on_each_member's_sign": {"agree": 0, "disagree": 2}, "on_each_pair's_order": {"agree": 0, "disagree": 1}}, "HSE06-D3(BJ) against r²SCAN+rVV10": {"on_each_member's_sign": {"agree": 2, "disagree": 0}, "on_each_pair's_order": {"agree": 0, "disagree": 0, "too_close_to_tell": 1}, "mean_difference": -0.12, "mean_absolute_difference_as_percent_of_the_mean_size": 64.9, "mean_absolute_difference_in_changes_between_members_as_percent_of_their_mean_size": null}, "rev-vdW-DF2 against r²SCAN+rVV10": {"on_each_member's_sign": {"agree": 2, "disagree": 0}, "on_each_pair's_order": {"agree": 0, "disagree": 0, "too_close_to_tell": 1}, "mean_difference": -0.025, "mean_absolute_difference_as_percent_of_the_mean_size": 13.5, "mean_absolute_difference_in_changes_between_members_as_percent_of_their_mean_size": null}, "CCSD(T) on a cluster against r²SCAN+rVV10": {"on_each_member's_sign": {"agree": 2, "disagree": 0}, "on_each_pair's_order": {"agree": 0, "disagree": 0, "too_close_to_tell": 1}, "mean_difference": -0.05, "mean_absolute_difference_as_percent_of_the_mean_size": 27.0, "mean_absolute_difference_in_changes_between_members_as_percent_of_their_mean_size": null}, "RPBE against r²SCAN+rVV10": {"on_each_member's_sign": {"agree": 0, "disagree": 2}, "on_each_pair's_order": {"agree": 0, "disagree": 0, "too_close_to_tell": 1}, "mean_difference": 0.31, "mean_absolute_difference_as_percent_of_the_mean_size": 167.6, "mean_absolute_difference_in_changes_between_members_as_percent_of_their_mean_size": null}, "ωB97M-V on a cluster against r²SCAN+rVV10": {"on_each_member's_sign": {"agree": 2, "disagree": 0}, "on_each_pair's_order": {"agree": 0, "disagree": 0, "too_close_to_tell": 1}, "mean_difference": -0.065, "mean_absolute_difference_as_percent_of_the_mean_size": 35.1, "mean_absolute_difference_in_changes_between_members_as_percent_of_their_mean_size": null}}}, {"quantity": "the reaction energy, in eV", "methods_and_checks": ["Plane-wave PAW DFT on slabs in the DFT code, with no zero-point terms. A learned potential proposed the structures, r²SCAN+rVV10 converged them, and any other method is a single point on those. This sort of step missed our check against measurements. Against 3 measured activation energies for an H atom to take hydrogen from silicon or diamond, with zero-point terms added and the lowest of our mechanisms for each, r²SCAN+rVV10 was off by 0.15 eV on average (131% of their mean size), and too low in each. Most of that error is diamond's, as silicon has almost no barrier. RPBE has no dispersion term, so can put a state that dispersion binds, as it does a large adsorbed molecule, far too high. The methods' agreement is therefore also counted without it. A value “on a cluster” is a hybrid's on the slab, corrected to the named method on a cluster that is cut from it, and so isn't independent of that hybrid's."], "members": [{"member": "(110)", "r²SCAN+rVV10": -0.26, "CCSD(T) on a cluster": -0.26, "HSE06-D3(BJ)": -0.29, "rev-vdW-DF2": -0.26, "RPBE": -0.28, "ωB97M-V on a cluster": -0.19}, {"member": "(111)", "note": "Its own record lists a doubt.", "r²SCAN+rVV10": -0.26, "CCSD(T) on a cluster": -0.27, "HSE06-D3(BJ)": -0.29, "rev-vdW-DF2": -0.26, "RPBE": -0.26, "ωB97M-V on a cluster": -0.2}], "agreement": {"margin": 0.03, "all methods but CCSD(T) on a cluster and RPBE and ωB97M-V on a cluster": {"on_each_member's_sign": {"agree": 2, "disagree": 0}, "on_each_pair's_order": {"agree": 0, "disagree": 0, "too_close_to_tell": 1}}, "all methods": {"on_each_member's_sign": {"agree": 2, "disagree": 0}, "on_each_pair's_order": {"agree": 0, "disagree": 0, "too_close_to_tell": 1}}, "HSE06-D3(BJ) against r²SCAN+rVV10": {"on_each_member's_sign": {"agree": 2, "disagree": 0}, "on_each_pair's_order": {"agree": 0, "disagree": 0, "too_close_to_tell": 1}, "mean_difference": -0.03, "mean_absolute_difference_as_percent_of_the_mean_size": 11.5, "mean_absolute_difference_in_changes_between_members_as_percent_of_their_mean_size": null}, "rev-vdW-DF2 against r²SCAN+rVV10": {"on_each_member's_sign": {"agree": 2, "disagree": 0}, "on_each_pair's_order": {"agree": 0, "disagree": 0, "too_close_to_tell": 1}, "mean_difference": 0.0, "mean_absolute_difference_as_percent_of_the_mean_size": 0.0, "mean_absolute_difference_in_changes_between_members_as_percent_of_their_mean_size": null}, "CCSD(T) on a cluster against r²SCAN+rVV10": {"on_each_member's_sign": {"agree": 2, "disagree": 0}, "on_each_pair's_order": {"agree": 0, "disagree": 0, "too_close_to_tell": 1}, "mean_difference": -0.005, "mean_absolute_difference_as_percent_of_the_mean_size": 1.9, "mean_absolute_difference_in_changes_between_members_as_percent_of_their_mean_size": null}, "RPBE against r²SCAN+rVV10": {"on_each_member's_sign": {"agree": 2, "disagree": 0}, "on_each_pair's_order": {"agree": 0, "disagree": 0, "too_close_to_tell": 1}, "mean_difference": -0.01, "mean_absolute_difference_as_percent_of_the_mean_size": 3.8, "mean_absolute_difference_in_changes_between_members_as_percent_of_their_mean_size": null}, "ωB97M-V on a cluster against r²SCAN+rVV10": {"on_each_member's_sign": {"agree": 2, "disagree": 0}, "on_each_pair's_order": {"agree": 0, "disagree": 0, "too_close_to_tell": 1}, "mean_difference": 0.065, "mean_absolute_difference_as_percent_of_the_mean_size": 25.0, "mean_absolute_difference_in_changes_between_members_as_percent_of_their_mean_size": null}}}]}